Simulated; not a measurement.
{"formula": "Ba2CePaS6", "space_group": "P2_1/c", "property": "electric field gradients and quadrupole couplings", "method": {"name": "r²SCAN+rVV10", "program": "dft", "known_error": "In our tests on 74 crystals, none a known magnet or with a U, 83 quadrupole couplings lay typically 10% from the measured ones, but small ones can be far off, and in four salts with nearly degenerate d orbitals Fe's Mössbauer splittings were mostly 1.6 to 3 times too large."}, "notes": ["The gradients are for atoms at rest. Vzz is the tensor's principal value of largest size. A coupling is the size of eQVzz/h, for the isotope's tabulated quadrupole moment Q (Stone, IAEA, INDC(NDS)-0833, 2021). A site's number counts its element's sites in the structure's order.", "Spin–orbit coupling is left out, which can move the gradients at and beside Ce and Pa. In our tests it moved some heavy elements' by next to nothing, and Bi's in Bi₂Se₃ by over half.", "The gradients are those of the magnetic state, whose order, uneven filling of the orbitals or slight distortion can give a site a gradient or an asymmetry that the structure's symmetry forbids. Where it makes a site's atoms differ, the largest is given. An NQR line leaves out the hyperfine field of that order, which would split it.", "The remaining notes are on the crystal's structure and ground state.", "Few compounds of Pa have been made, so a missing competing phase is likelier than usual.", "r²SCAN leaves the 4f electron of trivalent Ce at the Fermi level, which can make an insulator a metal. A partly filled 4f shell has several states in r²SCAN, and a calculation can end in one that is up to 0.1 eV per atom above the lowest.", "The ground state's two gaps alone don't show whether spin–orbit coupling has inverted the bands.", "Beside the open 4f shell of trivalent Ce, Eu or Yb, the gap in r²SCAN+rVV10 usually opens at the 4f levels, and was 4 to 8 times too narrow in our tests on five oxides.", "With spin–orbit coupling a gap in r²SCAN+rVV10 is usually too narrow, unless the bands are inverted, so it needn't be nearer the real one than the gap without.", "r²SCAN+rVV10 can choose the wrong magnetic order, or give one to a crystal that really has none."], "caution": "Some of these results are doubtful; see the notes after them.", "values": {"sites": {"Ba": {"Vzz_1e21_V_per_m2": -4.94, "asymmetry": 0.16, "isotope": "137Ba", "quadrupole_coupling_size_MHz": 28.2, "highest_NQR_line_MHz": 14.2}, "Ce": {"Vzz_1e21_V_per_m2": null}, "Pa": {"Vzz_1e21_V_per_m2": null}, "S1": {"Vzz_1e21_V_per_m2": -0.85, "asymmetry": 0.78, "Vzz_axis": "towards a neighbouring Ce", "isotope": "33S", "quadrupole_coupling_size_MHz": 1.42, "highest_NQR_line_MHz": 0.778}, "S2": {"Vzz_1e21_V_per_m2": 1.83, "asymmetry": 0.31, "Vzz_axis": "at 86° to its shortest bond (to Pa)", "isotope": "33S", "quadrupole_coupling_size_MHz": 3.08, "highest_NQR_line_MHz": 1.56}, "S3": {"Vzz_1e21_V_per_m2": 1.79, "asymmetry": 0.56, "Vzz_axis": "at 86° to its shortest bond (to Pa)", "isotope": "33S", "quadrupole_coupling_size_MHz": 3.01, "highest_NQR_line_MHz": 1.58}}}, "structure": {"cell": {"a": 7.24, "b": 7.593, "c": 12.701, "beta": 124.72}, "sites": [["Ba", "4e", 0.2691, 0.0671, 0.7496], ["Ce", "2a", 0, 0, 0], ["Pa", "2d", 0.5, 0, 0.5], ["S", "4e", 0.1609, 0.0279, 0.2586], ["S", "4e", 0.2548, 0.6908, 0.0494], ["S", "4e", 0.3651, 0.2089, 0.0526]], "relaxed_in": "r²SCAN+rVV10", "starting_structure": "a calculated one from the Alexandria database"}, "ground_state": {"method": "r²SCAN+rVV10", "program": "dft", "energy_above_hull_meV_per_atom": 0, "magnetic_order": "ferromagnetic", "kind_of_order_is_decided_in_this_method": false}, "notes_on_the_results": {"notes": ["In 10²¹ V/m², Vzz comes out as −2.05 (asymmetry 0.63) at Ce and −3.69 (asymmetry 0.97) at Pa. That isn't given as a value, since the f shell may be partly filled, and this calculation can't be relied on for which of its orbitals are filled.", "By Löwdin's projections, S1's p orbital along the axis of Vzz holds 1.50 electrons, and the two across it 1.57 each on average; S2's p orbital along the axis of Vzz holds 1.56 electrons, and the two across it 1.54 each on average; S3's p orbital along the axis of Vzz holds 1.57 electrons, and the two across it 1.55 each on average. These counts move charge from anions to cations, so they compare only between sites with like neighbours, and to about 0.03 electron. In our tests an imbalance of under 0.2 electron followed the gradient poorly.", "Where the asymmetry is near 1, Vzz's sign and axis say little.", "The remaining notes are on the crystal's structure and ground state.", "The magnetic order is undecided, since the lowest states are too close to rank with confidence. The spins lie 7.2 Å or more apart and hardly couple, so they would be paramagnetic at all but the lowest temperatures."]}, "run_times": {"this_property": ["r²SCAN+rVV10 single point with electric field gradients (20 atoms, 72 k-points, spin-polarised): 89 s on 16 vCPUs (AMD EPYC).", "r²SCAN+rVV10 single point (20 atoms, 72 k-points, spin-polarised): 69 s on 16 vCPUs (AMD EPYC).", "Together these used 42 vCPU-minutes."]}}